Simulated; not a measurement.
{"formula": "MoMnNi2", "space_group": "I4/mmm", "property": "relaxed structure and formation energy", "method": {"name": "r²SCAN", "program": "dft", "known_error": "On magnetic metals in our tests, it missed measured formation enthalpies by 0.08 eV per atom and volumes by 2% on average. Its competing phases and elements may have used any of our builds. Put on one zero, their energies agreed within 0.13 meV per atom in nine of ten, but about one magnetic run in fifty ended in another state."}, "notes": ["A learned potential took the relaxation's first steps, and DFT finished it. No distortion of lower symmetry was looked for, except any that an order of spins or orbitals brings, so the crystal may be unstable against one.", "The hull is built from a list of measured and predicted phases of these elements, in the same method. Most of those were relaxed by a learned potential and then loosely by DFT, which in a few left the potential's cell as it was.", "In our tests the cohesive energies of 22 transition metals missed by 0.4 eV per atom on average, and a compound carries its elements' errors in proportion.", "The states at the Fermi level are averaged over about 0.1 eV.", "The formation energy is relative to bcc Mo, antiferromagnetic δ-Mn (lower in r²SCAN than its usual form) and ferromagnetic fcc Ni.", "Our list of phases has no other structure of this formula, so none was compared.", "r²SCAN can give a metal moments that are too large, or that the real one lacks, and can choose the wrong order."], "structure": {"cell": {"a": 3.626, "c": 7.454}, "sites": [["Mo", "2a", 0, 0, 0], ["Mn", "2b", 0, 0, 0.5], ["Ni", "4d", 0, 0.5, 0.25]], "relaxed_in": "r²SCAN", "before_relaxation": {"source": "a calculated one from the Alexandria database", "space_group": "I4/mmm", "cell": {"a": 3.599, "c": 7.573}, "sites": [["Mo", "2a", 0, 0, 0], ["Mn", "2b", 0, 0, 0.5], ["Ni", "4d", 0, 0.5, 0.25]]}}, "values": {"formation_energy_eV_per_atom": -0.02, "energy_above_hull_meV_per_atom": 154, "cohesive_energy_eV_per_atom": 4.56, "band_gap_eV": 0.0, "states_at_fermi_level_per_eV_per_atom": 0.94, "unenhanced_sommerfeld_coefficient_mJ_per_K2_per_mol_of_atoms": 2.21, "density_g_per_cm3": 9.09, "volume_Å3_per_atom": 12.25, "magnetic_order": "antiferromagnetic", "kind_of_order_is_decided_in_this_method": true, "net_moment_μB_per_formula_unit": 0.0, "dimensions_of_bonding": 3, "is_polar": false, "nearest_neighbours_Å": {"Mo–Mn": 2.56, "Ni–Ni": 2.56}, "neighbours": {"Mo": "4 Mn at 2.56 Å and 8 Ni at 2.60 Å [cuboctahedron]", "Mn": "4 Mo at 2.56 Å and 8 Ni at 2.60 Å [cuboctahedron]", "Ni": "4 Ni at 2.56 Å, 4 Mo at 2.60 Å and 4 Mn at 2.60 Å [cuboctahedron]"}, "shortest_distances_of_other_pairs_Å": {"Mo–Mo": 3.63, "Mn–Mn": 3.63}, "lowest_mixture_of_other_formulas": [{"formula": "MnNi3", "space_group": "Pm-3m", "share_of_atoms": 0.5, "formation_energy_eV_per_atom": -0.203, "structure_is_from": "the Materials Project"}, {"formula": "MnNi", "space_group": "Pm-3m", "share_of_atoms": 0.25, "formation_energy_eV_per_atom": -0.292, "structure_is_from": "the Materials Project"}, {"formula": "Mo", "share_of_atoms": 0.25}], "energy_above_that_mixture_meV_per_atom": 154}, "run_times": {"relaxation_and_ground_state": ["The learned potential PET-OMat, first guess at the structure, which DFT may not use (4 atoms): 8 s on 4 vCPUs (Intel Xeon).", "r²SCAN single point, 2 runs (4 atoms, spin-polarised): 12 s (200 k-points) and 23 s (800 k-points, light settings) on 4 vCPUs (Intel Xeon).", "r²SCAN relaxation (4 atoms, 864 k-points, spin-polarised, 7 steps): 22 s on 4 vCPUs (Intel Xeon).", "r²SCAN relaxation, 3 runs (spin-polarised, 6 steps): from 9 s (8 atoms, 384 k-points) to 32 s (16 atoms, 192 k-points) on 16 vCPUs, summing to 66 s.", "r²SCAN single point, 8 runs (spin-polarised): from 8 s (4 atoms, 10×10×10 k-mesh, light settings) to 38 s (16 atoms, 200 k-points, light settings) on 4 vCPUs (Intel Xeon), summing to 2.6 min.", "r²SCAN single point, 3 runs (spin-polarised, light settings): from 11 s (8 atoms, 500 k-points) to 21 s (16 atoms, 256 k-points) on 16 vCPUs (Intel Xeon), summing to 53 s.", "r²SCAN single point with band energies (8 atoms, 968 k-points, bands at 205 k-points, spin-polarised): 22 s on 16 vCPUs (Intel Xeon).", "Together these used 52 vCPU-minutes."]}}